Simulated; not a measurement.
{"formula": "Ba2HfTiO6", "space_group": "P4mm", "property": "point defect", "of": {"defect": "N on O's site", "site": ["O", "1b", 0.5, 0.5, 0.9613]}, "method": {"name": "DD-RSH-CAM supercell at one k-point, with the atoms held where r²SCAN left them after a search in PBEsol, and corrected for its size", "program": "VASP 6.6.1, with our DFT code for the band gap and the permittivities, and pydefect 0.10.1 for the correction", "known_error": "Four deep acceptors' levels were 0.4 to 1.2 eV deeper than measured."}, "notes": ["The remaining notes are on the crystal's structure and ground state.", "The gap in r²SCAN is typically 20 to 30% too narrow, by our tests."], "caution": "Some of these results are doubtful; see the notes after them.", "structure": {"cell": {"a": 5.75, "c": 4.173}, "sites": [["Ba", "2c", 0.5, 0, 0], ["Hf", "1a", 0, 0, 0.4912], ["Ti", "1b", 0.5, 0.5, 0.529], ["O", "1a", 0, 0, 0.9874], ["O", "1b", 0.5, 0.5, 0.9613], ["O", "4d", 0.257, 0.257, 0.4826]], "relaxed_in": "r²SCAN", "starting_structure": "a calculated one, made by putting other elements into a structure from the Materials Project or the Crystallography Open Database and relaxing it with the learned potential PET-OMat"}, "values": {"host_band_gap_eV": 5.23, "stable_charges": [3, 2, -1], "further_charges_may_be_stable": true, "transition_levels": [{"charges": "+3/+2", "above_valence_band_eV": 1.95, "below_conduction_band_eV": 3.27}, {"charges": "+2/-1", "above_valence_band_eV": 2.39, "below_conduction_band_eV": 2.84}]}, "ground_state": {"method": "r²SCAN", "program": "our DFT code", "energy_above_hull_meV_per_atom": 2, "magnetic_order": "none"}, "notes_on_the_results": {"notes": ["Charges from +3 to −1 were calculated, in a supercell of 80 atoms whose images lie 11.5 Å apart. There, at one mean-value k-point, away from Γ, VASP relaxed 22 defect structures with PBEsol, and then, with r²SCAN, the best at each charge that the defect held. A relaxation stops, often at its first step in the second functional, once it is predicted to gain under 4 meV more in the first or 8 meV in the second, and that gain is counted. One that runs out of steps may have up to 50 meV left. The size correction (after Kumagai and Oba) uses a static permittivity of 24 to 56 by axis. Of three sites it is on the one that is lowest at a charge of −1, by 0.18 and 0.37 eV in PBEsol. Its other charges were started only there, and on another site its levels may differ.", "VASP then ran DD-RSH-CAM on five of the defect's structures and on the perfect cell, with the atoms held. Those are the states that were stable in r²SCAN or might become so, and the hybrid hasn't tested any other charge. The valence-band top is the perfect cell's highest level, moved by r²SCAN's step from its k-point to the true top, and the gap of 5.2 eV is DD-RSH-CAM's by our DFT code. These values leave out spin–orbit coupling, which hardly changes the ground state's gap. DD-RSH-CAM's share of exact exchange falls from 100% at short range to 21% at long range, which is the inverse of the crystal's electronic permittivity, and is half way between at 0.3 Å. Where a band edge is made of d levels whose shell isn't full, DD-RSH-CAM's gap can be far too wide: by 1 to 3 eV in the monoxides from MnO to NiO (Liu et al., 2020, J. Phys.: Condens. Matter 32, 015502). In our tests it is 0.7 eV too wide in TiO₂, whose shell is empty, and in LiCoO₂, whose cobalt has no moment, it is 6.5 eV where HSE06 gives 4.2.", "As the Fermi level rises through the gap, the defect's charge goes from +3 to +2, then −1. (+3/+2) lies 1.95 eV above the valence-band top and 3.27 eV below the conduction-band bottom. (+2/−1) lies 2.39 eV above the valence-band top and 2.84 eV below the conduction-band bottom. It takes more than one electron at once, but there the charge +1 lies 0.01 eV higher and 0 lies 0.03 eV higher, so near that a negative U isn't shown.", "Counting from the valence-band top, the study from r²SCAN's energies, in HSE06's gap of 4.1 eV, has (+3/+2) at 1.19 eV; (+2/0) at 1.52 eV; (0/−1) at 1.61 eV. That puts (+3/+2) 2.87 eV, (+2/0) 2.53 eV and (0/−1) 2.45 eV below HSE06's conduction-band bottom.", "At a charge of −1, it has 2 Ti at 1.81 to 2.13 Å, where O had 1 Ti at 1.80 Å. At a charge of +2, with one unpaired electron and 64% of the atoms' spin on one N, it has 1 O at 1.37 Å and 1 Ti at 1.96 Å, where O had 1 Ti at 1.80 Å, and lies 1.4 Å off the site. At a charge of +3, with two unpaired electrons and 61% of the atoms' spin on one N, it has 1 O at 1.28 Å, where O had 1 Ti at 1.80 Å (of which 1 Ti is now 2.13 Å away), and lies 1.5 Å off the site.", "At a charge of +3, DD-RSH-CAM leaves a force of 1.5 eV/Å, net of any in the perfect cell, on an atom, so that state might gain up to some tenths of an eV by relaxing.", "No charge more positive than +3 was calculated, though it may reach one, so a level may be missing. Each charge's spin was chosen at a k-point that splits degenerate levels, and in PBEsol unless another came close there, so a higher one may be the true one. Only the nearest neighbours are listed, so longer bonds may be left out."]}, "run_times": {"this_property": ["Our DFT code, r²SCAN DFPT permittivity and Born charges with their ground state (10 atoms, 175 k-points, further k-points of its own for the field's response): 14 s on 16 vCPUs (AMD EPYC).", "Our DFT code, RPA@r²SCAN dielectric matrix at one q-point with its ground state (10 atoms, 4 k-points, 1,238 empty bands, 150 eV screening cutoff): 19 s on 16 vCPUs (Intel Xeon).", "Our DFT code, DD-RSH-CAM single point (10 atoms, 64 k-points): 18 s on 16 vCPUs (AMD EPYC).", "Our DFT code, DD-RSH-CAM's screened stand-in single point with band energies (10 atoms, 64 k-points, bands at 1 k-point): 32 s on 16 vCPUs (AMD EPYC).", "Our DFT code, r²SCAN single point (10 atoms, 72 k-points): 6 s on 4 vCPUs (AMD EPYC 9R45).", "Our DFT code, HSE06 single point with band energies (10 atoms, 64 k-points, bands at 1 k-point): 40 s on 16 vCPUs (AMD EPYC).", "Our DFT code, r²SCAN single point with band energies (10 atoms, 175 k-points, bands at 4 k-points): 6 s on 4 vCPUs (AMD EPYC 9R45).", "Our DFT code, r²SCAN DFPT Γ-point phonons, permittivity and Born charges with their ground state (10 atoms, 175 k-points, further k-points of its own for the field's response): 68 s on 4 vCPUs (AMD EPYC 9R45).", "pydefect, finite-size charge corrections, 28 runs: 2 to 3 s each on 4 vCPUs, summing to 66 s.", "Its runs, timed or not, include those on the perfect crystal, and the semilocal search for the defect's structures."]}}